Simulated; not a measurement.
{"film": "amorphous In–Ga–Zn oxide (In:Ga:Zn = 1:3:6)", "defect": "none", "method": "Plane-wave PAW DFT in VASP 6.6.1, with the potentials In_d, Ga_d_GW, Zn, O and H, at 450 eV, in a periodic amorphous cell of about 72 metal atoms, made self-consistent at the one k-point (¼, ¼, ¼). Each run begins with a rough one in PBEsol, which in a charged cell gives a BRMIX warning, as it starts from neutral atoms. Every run is a single point at a structure that r²SCAN relaxed in our DFT code, in a cell that a learned potential had quenched. The O K edge is the absorption of X-rays by one O's 1s electron, in the dipole approximation, as the mean of three polarisations. The cell is made self-consistent, without spin, with a whole 1s electron or half of one taken from that O and from the cell, in the meta-GGA r²SCAN or LAK. With that density held, the empty levels are found at four special k-points. A line's energy is its level, plus the cost in total energy of the whole hole in the same functional, plus one constant for each method, which puts crystalline ZnO's highest peak at 537.6 eV, the median of seven published spectra, which span 1.1 eV. Lines are Gaussians, 1 eV wide at half height, and there are no vibrations or excitations of a second electron. Everything is for 528 to 548 eV. The edge is where the cross-section first reaches 0.25 Mb, the mean energy is weighted by it, and a peak is a maximum that stands out by 3% of the highest. An initial-state shift is the depth of r²SCAN's 1s level with no hole, less the mean in the perfect cell. The O were drawn at random. In, Ga and Zn count as bonded to O within 2.65, 2.35 and 2.5 Å, and to H within 2.45, 2.2 and 2.25, and H to O within 1.3.", "film's_making": "The film is modelled by 8 cubic, periodic and stoichiometric cells of 154 atoms, with no surface and no hydrogen of their own. A learned potential cooled each from a melt, at 10 K/ps from 1,900 to 700 K, at no pressure. r²SCAN relaxed the cells to zero pressure, though a cube keeps a shear stress of about 1 GPa, and aged them: it put a vacancy (neutral, and +2) or a proton at each O, or a hydride beside each metal atom, relaxed, undid that and relaxed again, and kept any form that was over 0.04 eV lower with no O–O or metal–metal bond. A wider search can still find lower ones. A sputtered or ALD film isn't made so, and its structure may differ.", "known_errors": "At three sites in r²SCAN with a whole hole, a 3×3×3 mesh in place of the four k-points changed the cross-section by 1% on average, and moved the edge and peaks by at most 0.1 eV, though a faint peak can come or go. No larger cell was tried, and no second code has repeated a spectrum.", "lab_check": "Six measured peaks of crystalline β-Ga₂O₃, In₂O₃ and Mg(OH)₂ were compared with our nearest ones. On the scale that we had fixed beforehand, from the highest peaks of ZnO and MgO, r²SCAN's with a whole hole were 1.0 eV off on average, or 30% of the peaks' spacing, which misses our bar of 15%. That matched different peaks of MgO, so after seeing the spectra we set the scale here on ZnO alone. On it the miss is 0.5 eV (15%) with a whole hole in either functional, which is no fresh test. Half a hole does as well on the oxides, but gives no separate first peak in the hydroxide. The heights weren't checked, and we found no measured spectrum of a film like these or of a defect.", "series": "O K edges: perfect cells of amorphous In–Ga–Zn oxide (In:Ga:Zn = 1:3:6)", "cell": {"name": "cell 3", "atoms": "In7 Ga21 Zn42 O84", "side_Å": 12.53, "film's_density_g/cm³": 5.44}, "atoms": [{"O": "atom 96", "neighbours_(and_how_many_O_each_metal_has)": "Ga at 1.83 Å (4 O), Zn at 1.94 Å (4 O), In at 2.18 Å (5 O)", "initial-state_shift_in_r²SCAN_eV": -0.09, "cross-section_in_Mb_at_every_0.5_eV_from_528_eV": {"r²SCAN, whole hole": "0.00 0.00 0.00 0.00 0.00 0.00 0.02 0.07 0.21 0.44 0.70 0.90 0.96 0.96 0.96 0.95 0.89 0.85 0.90 0.97 0.88 0.66 0.53 0.48 0.46 0.46 0.45 0.39 0.32 0.29 0.28 0.29 0.32 0.29 0.26 0.26 0.29 0.30 0.30 0.32 0.34"}, "peaks_in_eV_(and_Mb)": {"r²SCAN, whole hole": "534.9 (0.96), 537.5 (0.97), 544.0 (0.32)", "r²SCAN, half a hole": "535.2 (1.01), 537.4 (1.31)", "LAK, whole hole": "534.1 (0.98), 537.5 (0.94), 544.0 (0.31)"}, "edge_eV": {"r²SCAN, whole hole": 532.1, "r²SCAN, half a hole": 532.01, "LAK, whole hole": 532.08}, "mean_energy_eV": {"r²SCAN, whole hole": 538.18, "r²SCAN, half a hole": 538.47, "LAK, whole hole": 538.14}}, {"O": "atom 148", "neighbours_(and_how_many_O_each_metal_has)": "Ga at 1.83 Å (4 O), Ga at 1.85 Å (4 O), Ga at 2.05 Å (6 O)", "initial-state_shift_in_r²SCAN_eV": 0.24, "cross-section_in_Mb_at_every_0.5_eV_from_528_eV": {"r²SCAN, whole hole": "0.00 0.00 0.00 0.00 0.00 0.00 0.01 0.04 0.12 0.24 0.40 0.58 0.71 0.80 1.01 1.15 1.00 0.84 0.82 0.93 0.94 0.85 0.85 0.84 0.82 0.77 0.62 0.50 0.43 0.38 0.32 0.28 0.27 0.26 0.27 0.28 0.29 0.31 0.32 0.29 0.28"}, "peaks_in_eV_(and_Mb)": {"r²SCAN, whole hole": "535.5 (1.15), 537.8 (0.96), 546.8 (0.32)", "r²SCAN, half a hole": "535.5 (1.13), 540.0 (1.20), 546.4 (0.37)", "LAK, whole hole": "535.5 (1.15), 537.8 (0.93)"}, "edge_eV": {"r²SCAN, whole hole": 532.53, "r²SCAN, half a hole": 532.61, "LAK, whole hole": 532.46}, "mean_energy_eV": {"r²SCAN, whole hole": 538.68, "r²SCAN, half a hole": 539.16, "LAK, whole hole": 538.67}}, {"O": "atom 142", "neighbours_(and_how_many_O_each_metal_has)": "Zn at 1.93 Å (4 O), Zn at 2.02 Å (5 O), Zn at 2.05 Å (4 O), In at 2.12 Å (5 O)", "initial-state_shift_in_r²SCAN_eV": -0.68, "cross-section_in_Mb_at_every_0.5_eV_from_528_eV": {"r²SCAN, whole hole": "0.00 0.00 0.00 0.00 0.00 0.02 0.07 0.16 0.29 0.46 0.62 0.73 0.82 0.88 0.84 0.79 0.76 0.75 0.73 0.72 0.76 0.75 0.69 0.62 0.60 0.62 0.65 0.69 0.64 0.56 0.50 0.45 0.44 0.39 0.34 0.33 0.31 0.29 0.31 0.31 0.30"}, "peaks_in_eV_(and_Mb)": {"r²SCAN, whole hole": "534.5 (0.88), 538.2 (0.76), 541.5 (0.69)", "r²SCAN, half a hole": "534.4 (0.86), 536.0 (0.88), 537.8 (0.88), 541.2 (0.88)", "LAK, whole hole": "534.3 (0.86), 538.3 (0.73), 541.4 (0.67)"}, "edge_eV": {"r²SCAN, whole hole": 531.86, "r²SCAN, half a hole": 531.65, "LAK, whole hole": 531.81}, "mean_energy_eV": {"r²SCAN, whole hole": 538.76, "r²SCAN, half a hole": 539.05, "LAK, whole hole": 538.71}}, {"O": "atom 92", "neighbours_(and_how_many_O_each_metal_has)": "Ga at 1.87 Å (4 O), Zn at 2.07 Å (4 O), Zn at 2.07 Å (4 O), In at 2.24 Å (5 O)", "initial-state_shift_in_r²SCAN_eV": 0.29, "cross-section_in_Mb_at_every_0.5_eV_from_528_eV": {"r²SCAN, whole hole": "0.00 0.00 0.00 0.00 0.00 0.00 0.02 0.07 0.18 0.37 0.60 0.86 1.17 1.42 1.28 0.95 0.70 0.54 0.55 0.65 0.69 0.63 0.58 0.54 0.52 0.52 0.50 0.45 0.43 0.47 0.50 0.53 0.56 0.54 0.46 0.40 0.38 0.35 0.31 0.32 0.34"}, "peaks_in_eV_(and_Mb)": {"r²SCAN, whole hole": "534.6 (1.43), 537.9 (0.69), 544.1 (0.56)", "r²SCAN, half a hole": "534.7 (1.38), 537.5 (0.87), 543.8 (0.69)", "LAK, whole hole": "534.5 (1.39), 537.7 (0.66), 544.0 (0.55)"}, "edge_eV": {"r²SCAN, whole hole": 532.21, "r²SCAN, half a hole": 532.04, "LAK, whole hole": 532.13}, "mean_energy_eV": {"r²SCAN, whole hole": 538.7, "r²SCAN, half a hole": 538.95, "LAK, whole hole": 538.67}}, {"O": "atom 147", "neighbours_(and_how_many_O_each_metal_has)": "Ga at 1.85 Å (4 O), Zn at 1.89 Å (4 O), Zn at 1.94 Å (4 O)", "initial-state_shift_in_r²SCAN_eV": -0.25, "cross-section_in_Mb_at_every_0.5_eV_from_528_eV": {"r²SCAN, whole hole": "0.00 0.00 0.00 0.00 0.00 0.00 0.02 0.07 0.18 0.37 0.50 0.62 0.86 1.12 1.15 1.11 1.07 0.87 0.68 0.69 0.74 0.70 0.59 0.47 0.41 0.38 0.41 0.43 0.42 0.42 0.41 0.39 0.39 0.41 0.41 0.42 0.46 0.47 0.46 0.45 0.42"}, "peaks_in_eV_(and_Mb)": {"r²SCAN, whole hole": "534.8 (1.16), 538.1 (0.74), 541.5 (0.43), 546.3 (0.47)", "r²SCAN, half a hole": "535.9 (1.28), 538.1 (0.97), 547.0 (0.53)", "LAK, whole hole": "534.9 (1.17), 538.0 (0.72), 541.7 (0.42), 546.7 (0.46)"}, "edge_eV": {"r²SCAN, whole hole": 532.18, "r²SCAN, half a hole": 532.06, "LAK, whole hole": 532.13}, "mean_energy_eV": {"r²SCAN, whole hole": 538.87, "r²SCAN, half a hole": 539.17, "LAK, whole hole": 538.81}}, {"O": "atom 118", "neighbours_(and_how_many_O_each_metal_has)": "Ga at 1.87 Å (4 O), Zn at 1.96 Å (4 O), In at 2.17 Å (6 O), Zn at 2.24 Å (5 O)", "initial-state_shift_in_r²SCAN_eV": 0.09, "cross-section_in_Mb_at_every_0.5_eV_from_528_eV": {"r²SCAN, whole hole": "0.00 0.00 0.00 0.00 0.00 0.00 0.01 0.06 0.20 0.42 0.63 0.83 1.03 1.14 1.12 0.90 0.68 0.57 0.56 0.63 0.69 0.80 0.86 0.77 0.64 0.57 0.55 0.52 0.47 0.47 0.45 0.40 0.40 0.40 0.39 0.38 0.40 0.37 0.31 0.30 0.29"}, "peaks_in_eV_(and_Mb)": {"r²SCAN, whole hole": "534.7 (1.15), 538.9 (0.86)", "r²SCAN, half a hole": "534.7 (1.27), 539.1 (1.02)", "LAK, whole hole": "534.2 (1.14), 538.9 (0.82)"}, "edge_eV": {"r²SCAN, whole hole": 532.12, "r²SCAN, half a hole": 532.04, "LAK, whole hole": 532.06}, "mean_energy_eV": {"r²SCAN, whole hole": 538.71, "r²SCAN, half a hole": 539.04, "LAK, whole hole": 538.65}}, {"O": "atom 146", "neighbours_(and_how_many_O_each_metal_has)": "Ga at 1.87 Å (4 O), Zn at 1.90 Å (4 O), Zn at 1.95 Å (4 O), Zn at 2.21 Å (4 O)", "initial-state_shift_in_r²SCAN_eV": 0.13, "cross-section_in_Mb_at_every_0.5_eV_from_528_eV": {"r²SCAN, whole hole": "0.00 0.00 0.00 0.00 0.00 0.00 0.00 0.02 0.07 0.16 0.30 0.57 0.93 1.22 1.14 0.94 0.89 0.97 1.14 1.20 1.06 0.84 0.64 0.58 0.55 0.47 0.38 0.31 0.28 0.28 0.32 0.34 0.33 0.32 0.32 0.31 0.29 0.28 0.33 0.41 0.45"}, "peaks_in_eV_(and_Mb)": {"r²SCAN, whole hole": "534.6 (1.24), 537.4 (1.21), 543.5 (0.34)", "r²SCAN, half a hole": "534.8 (1.04), 537.6 (1.44)", "LAK, whole hole": "534.5 (1.17), 537.3 (1.13), 543.4 (0.35)"}, "edge_eV": {"r²SCAN, whole hole": 532.86, "r²SCAN, half a hole": 532.93, "LAK, whole hole": 532.7}, "mean_energy_eV": {"r²SCAN, whole hole": 538.58, "r²SCAN, half a hole": 538.97, "LAK, whole hole": 538.5}}, {"O": "atom 122", "neighbours_(and_how_many_O_each_metal_has)": "Ga at 1.87 Å (4 O), Ga at 1.91 Å (4 O), Ga at 1.91 Å (4 O)", "initial-state_shift_in_r²SCAN_eV": 0.63, "cross-section_in_Mb_at_every_0.5_eV_from_528_eV": {"r²SCAN, whole hole": "0.00 0.00 0.00 0.00 0.00 0.00 0.00 0.00 0.02 0.07 0.18 0.41 0.88 1.32 1.35 1.20 1.08 0.95 0.91 1.01 1.03 0.87 0.71 0.57 0.51 0.51 0.46 0.37 0.33 0.33 0.31 0.27 0.25 0.26 0.31 0.37 0.39 0.43 0.45 0.40 0.35"}, "peaks_in_eV_(and_Mb)": {"r²SCAN, whole hole": "534.7 (1.39), 537.8 (1.05), 546.9 (0.45)", "r²SCAN, half a hole": "535.6 (1.18), 537.8 (1.40), 546.6 (0.51)", "LAK, whole hole": "534.7 (1.34), 537.8 (1.01), 546.9 (0.45)"}, "edge_eV": {"r²SCAN, whole hole": 533.21, "r²SCAN, half a hole": 533.28, "LAK, whole hole": 533.16}, "mean_energy_eV": {"r²SCAN, whole hole": 538.75, "r²SCAN, half a hole": 539.16, "LAK, whole hole": 538.73}}], "mean_spectrum_of_those_atoms": {"cross-section_in_Mb_at_every_0.5_eV_from_528_eV": {"r²SCAN, whole hole": "0.00 0.00 0.00 0.00 0.00 0.00 0.02 0.06 0.16 0.32 0.49 0.69 0.92 1.11 1.11 1.00 0.88 0.79 0.79 0.85 0.85 0.76 0.68 0.61 0.56 0.54 0.50 0.46 0.42 0.40 0.38 0.37 0.37 0.36 0.35 0.34 0.35 0.35 0.35 0.35 0.34", "r²SCAN, half a hole": "0.00 0.00 0.00 0.00 0.00 0.02 0.05 0.11 0.19 0.30 0.41 0.57 0.79 0.99 1.06 1.05 0.98 0.92 0.95 1.05 1.05 0.98 0.90 0.82 0.77 0.72 0.66 0.59 0.55 0.52 0.48 0.47 0.46 0.44 0.42 0.41 0.41 0.40 0.40 0.39 0.38", "LAK, whole hole": "0.00 0.00 0.00 0.00 0.00 0.01 0.02 0.07 0.18 0.33 0.51 0.72 0.95 1.09 1.06 0.97 0.84 0.75 0.76 0.82 0.80 0.72 0.65 0.58 0.53 0.52 0.49 0.45 0.40 0.39 0.37 0.37 0.37 0.35 0.34 0.34 0.34 0.35 0.34 0.34 0.33"}, "peaks_in_eV_(and_Mb)": {"r²SCAN, whole hole": "534.7 (1.13), 537.7 (0.86)", "r²SCAN, half a hole": "535.1 (1.07), 537.7 (1.07)", "LAK, whole hole": "534.6 (1.09), 537.7 (0.82)"}, "edge_eV": {"r²SCAN, whole hole": 532.3, "r²SCAN, half a hole": 532.28, "LAK, whole hole": 532.25}, "mean_energy_eV": {"r²SCAN, whole hole": 538.66, "r²SCAN, half a hole": 539.0, "LAK, whole hole": 538.61}}, "run_times": ["r²SCAN ground state, with core levels and field gradients, in VASP (154 atoms): 355 s on 16 vCPUs (AMD EPYC).", "r²SCAN single point with a core hole, and its absorption at that density, in VASP, 8 runs (154 atoms): 1,238 to 3,691 s each on 16 vCPUs (AMD EPYC, Intel Xeon).", "r²SCAN single point with half a core hole, and its absorption at that density, in VASP, 8 runs (154 atoms): 1,358 to 2,542 s each on 16 vCPUs (AMD EPYC, Intel Xeon).", "LAK single point with a core hole, and its absorption at that density, in VASP, 8 runs (154 atoms): 1,287 to 2,980 s each on 16 vCPUs (AMD EPYC, Intel Xeon).", "LAK ground state, with core levels and field gradients, in VASP (154 atoms): 636 s on 16 vCPUs (Intel Xeon)."]}